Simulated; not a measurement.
{"formula": "SrZr2Se4", "space_group": "Cmcm", "property": "plasma frequency and Fermi velocity", "method": {"name": "r²SCAN+rVV10", "program": "The DFT code and BoltzTraP2 26.3.1", "known_error": "In our tests on 28 metals, its plasma frequencies missed the measured ones by 13% in the median and were mostly too high, most of all in the magnets Fe and FeSn, at 1.7 and 2.6 times the measured."}, "notes": ["BoltzTraP2 interpolated the bands from 795 irreducible k-points. The sums over the Fermi surface are at 300 K, without spin–orbit coupling. The plasma frequency is Drude's, unscreened. All electrons are taken to have one mean free path λ, which isn't calculated. Correlations that make electrons heavier are left out."], "structure": {"cell": {"a": 4, "b": 12.729, "c": 13.467}, "sites": [["Sr", "4c", 0, 0.1181, 0.25], ["Zr", "8f", 0, 0.3775, 0.0605], ["Se", "4a", 0, 0, 0], ["Se", "4c", 0, 0.4365, 0.25], ["Se", "8f", 0, 0.2671, 0.6121]], "relaxed_in": "r²SCAN+rVV10", "starting_structure": "a calculated one from the Alexandria database"}, "values": {"plasma_frequency_eV": 1.69, "rms_fermi_velocity_1e5_m_per_s": 2.76, "resistivity_times_mean_free_path_1e-16_ohm_m2": 53.4, "lowest_plasma_frequency_eV": 1.07, "highest_plasma_frequency_eV": 2.24, "resistivity_times_mean_free_path_along_best_axis_1e-16_ohm_m2": 36.7, "resistivity_times_mean_free_path_along_worst_axis_1e-16_ohm_m2": 100}, "ground_state": {"method": "r²SCAN+rVV10", "program": "dft", "energy_above_hull_meV_per_atom": 80, "magnetic_order": "none"}, "notes_on_the_results": {"notes": ["The plasma frequency is 2.24 eV along a, 1.56 along c and 1.07 along b, with a root mean square of 1.69. On their own k-mesh, these sums have 0.35 states per eV and atom at the Fermi level.", "The resistivity times λ is 36.7 × 10⁻¹⁶ Ω m² along a, 52.8 along c and 100 along b, with a harmonic mean of 53.4."]}, "run_times": {"this_property": ["r²SCAN+rVV10 single point with band energies, 7 runs (14 atoms, 180 k-points): from 22 s (bands at 54 k-points) to 68 s (bands at 795 k-points) on 16 vCPUs (Intel Xeon), summing to 4.7 min.", "BoltzTraP2, band interpolation and Boltzmann transport, 4 runs (14 atoms, 6 bands): from 3 s (54 irreducible k-points) to 6 s (795 irreducible k-points) on 4 vCPUs, summing to 16 s.", "Together these used 75 vCPU-minutes."]}}